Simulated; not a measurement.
{"formula": "BaMg2Ga4", "space_group": "Immm", "property": "relaxed structure and formation energy", "method": {"name": "r²SCAN", "program": "dft", "known_error": "On alloys and other crystals with few anions or none in our tests, it missed measured formation enthalpies by 0.05 eV per atom and volumes by 1.5% on average. Its competing phases and elements may have used any of our builds. Put on one zero, their energies agreed within 0.13 meV per atom in nine of ten, but about one magnetic run in fifty ended in another state."}, "notes": ["A learned potential took the relaxation's first steps, and DFT finished it. No distortion of lower symmetry was looked for, except any that an order of spins or orbitals brings, so the crystal may be unstable against one.", "The hull is built from a list of measured and predicted phases of these elements, in the same method. Most of those were relaxed by a learned potential and then loosely by DFT, which in a few left the potential's cell as it was.", "The states at the Fermi level are averaged over about 0.1 eV.", "A label such as Ga1 counts that element's sites, in the structure's order.", "The formation energy is relative to bcc Ba, hcp Mg and α-Ga.", "Our list of phases has no other structure of this formula, so none was compared."], "structure": {"cell": {"a": 4.279, "b": 4.535, "c": 17.264}, "sites": [["Ba", "2a", 0, 0, 0], ["Mg", "4j", 0.5, 0, 0.1869], ["Ga", "4i", 0, 0, 0.4207], ["Ga", "4j", 0.5, 0, 0.3446]], "relaxed_in": "r²SCAN", "before_relaxation": {"source": "a calculated one from the Alexandria database", "space_group": "Immm", "cell": {"a": 4.318, "b": 4.58, "c": 17.337}, "sites": [["Ba", "2a", 0, 0, 0], ["Mg", "4j", 0.5, 0, 0.1851], ["Ga", "4i", 0, 0, 0.4214], ["Ga", "4j", 0.5, 0, 0.3429]]}}, "values": {"formation_energy_eV_per_atom": -0.298, "energy_above_hull_meV_per_atom": 88, "cohesive_energy_eV_per_atom": 2.7, "band_gap_eV": 0.0, "states_at_fermi_level_per_eV_per_atom": 0.43, "unenhanced_sommerfeld_coefficient_mJ_per_K2_per_mol_of_atoms": 1.01, "density_g_per_cm3": 4.61, "volume_Å3_per_atom": 23.93, "magnetic_order": "none", "dimensions_of_bonding": 3, "is_polar": false, "nearest_neighbours_Å": {"Ga–Ga": 2.51, "Mg–Ga": 2.72, "Ba–Ga": 3.4}, "neighbours": {"Ba": "12 Ga (8 at 3.40 and 4 at 3.51 Å) and 4 Mg at 3.87 Å", "Mg": "7 Ga (1 at 2.72, 2 at 2.93 and 4 at 3.16 Å), 4 Mg at 3.80 Å and 2 Ba at 3.87 Å", "Ga1": "3 Ga (2 at 2.51 and 1 at 2.74 Å), 2 Mg at 2.93 Å and 4 Ba at 3.40 Å", "Ga2": "2 Ga at 2.51 Å, 5 Mg (1 at 2.72 and 4 at 3.16 Å) and 2 Ba at 3.51 Å"}, "lowest_mixture_of_other_formulas": [{"formula": "BaMgGa4", "space_group": "Pbam", "share_of_atoms": 0.686, "formation_energy_eV_per_atom": -0.439, "structure_is_from": "Alexandria"}, {"formula": "BaMg6Ga4", "space_group": "P-6m2", "share_of_atoms": 0.314, "formation_energy_eV_per_atom": -0.27, "structure_is_from": "OQMD"}], "energy_above_that_mixture_meV_per_atom": 88}, "notes_on_the_results": {"notes": ["No moments survive from a start with parallel spins."]}, "run_times": {"relaxation_and_ground_state": ["The learned potential PET-MAD, first guess at the structure, which DFT may not use (7 atoms): 11 s on 4 vCPUs (AMD EPYC).", "r²SCAN single point, 4 runs (7 atoms): from 9 s (240 k-points, light settings) to 22 s (512 k-points) on 4 vCPUs (Intel Xeon), summing to 63 s.", "r²SCAN relaxation (7 atoms, 243 k-points, 6 steps): 5 s on 16 vCPUs (AMD EPYC).", "r²SCAN single point with band energies (7 atoms, 243 k-points, bands at 238 k-points): 9 s on 16 vCPUs (Intel Xeon).", "Together these used 8.7 vCPU-minutes."]}}